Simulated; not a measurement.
{"formula": "AlN", "space_group": "P6_3mc", "property": "the elastic constants, and the bulk, shear and Young's moduli", "method": {"name": "small strains, starting from the crystal as relaxed in RPBE", "program": "our DFT code", "run_in": "RPBE", "as_run": ["Our DFT code strained the relaxed crystal, in RPBE."], "in_general": "The cell is strained slightly along each independent direction, its atoms are relaxed, and the elastic constants are read from the stresses, in the ground state's own method and magnetic order. The moduli are Hill's means for a dense polycrystal at 0 K. They say how a perfect crystal gives at first, and nothing of when it yields or breaks. Our DFT code, VASP or ABINIT gives the forces and stresses, and our own scripts fit the constants to them. Outside our DFT code they also relax the atoms, and they correct VASP's stress for its cutoff."}, "notes": ["Our DFT code strained the relaxed crystal, in RPBE."], "structure": {"cell": {"a": 3.149, "c": 5.05}, "sites": [["Al", "2b", "1/3", "2/3", 0], ["N", "2b", "1/3", "2/3", 0.3815]], "relaxed_in": "RPBE", "starting_structure": "a measured one from the Crystallography Open Database"}, "values": {"bulk_modulus_in_GPa": 186, "shear_modulus_in_GPa": 118, "Young's_modulus_in_GPa": 293}, "notes_on_the_results": {"notes": ["Elastic constants in GPa (atoms relaxed under strains of about 1%, x along a and y in the plane of a and b): C₁₁ = 362, C₁₂ = 120, C₁₃ = 91.9, C₃₃ = 342, C₄₄ = 110.", "A polycrystal, by Hill's mean: bulk modulus 186 GPa, shear modulus 118 GPa, Young's modulus 293 GPa, Poisson's ratio 0.24."]}, "run_times": {"this_calculation": ["Our DFT code, RPBE relaxation in a fixed cell for the elastic constants, 4 runs (4 atoms, 486 k-points): from 3 s (3 steps) to 24 s (4 steps) on 4 vCPUs (Intel Xeon), summing to 54 s."]}}